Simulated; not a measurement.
{"formula": "NiCu", "space_group": "R-3m", "property": "electric field gradients and quadrupole couplings", "method": {"name": "r²SCAN", "program": "our DFT code", "known_error": "In our tests on 74 crystals, none a known magnet or with a U, 83 quadrupole couplings lay typically 10% from the measured ones, but small ones can be far off, and in four salts with nearly degenerate d orbitals Fe's Mössbauer splittings were mostly 1.6 to 3 times too large."}, "notes": ["The gradients are for atoms at rest. Vzz is the tensor's principal value of largest size. A coupling is the size of eQVzz/h, for the isotope's tabulated quadrupole moment Q (Stone, IAEA, INDC(NDS)-0833, 2021).", "The gradient at Ni is less sure than the known error says. In our repeats of gradients over 0.3 × 10²¹ V/m² that passed our other checks, our DFT code's and VASP's sizes differed by over a quarter at 17 of 48 sites of Ni and 12 of 44 of Ir, against 4% of all others.", "The gradients are those of the magnetic state, whose order, uneven filling of the orbitals or slight distortion can give a site a gradient or an asymmetry that the structure's symmetry forbids. Where it makes a site's atoms differ, the largest is given. An NQR line leaves out the hyperfine field of that order, which would split it."], "caution": "Some of these results are doubtful; see the notes after them.", "structure": {"cell": {"a": 2.481, "c": 12.243}, "sites": [["Ni", "3a", 0, 0, 0], ["Cu", "3b", 0, 0, 0.5]], "relaxed_in": "r²SCAN", "starting_structure": "a calculated one from the Materials Project"}, "values": {"sites": {"Ni": {"Vzz_1e21_V_per_m2": -4.63, "asymmetry": 0.0, "isotope": "61Ni", "quadrupole_coupling_size_MHz": 18.1, "highest_NQR_line_MHz": 9.07}, "Cu": {"Vzz_1e21_V_per_m2": -0.27, "asymmetry": 0.0, "Vzz_axis": "along c", "isotope": "63Cu", "quadrupole_coupling_size_MHz": 1.42, "highest_NQR_line_MHz": 0.711}}}, "ground_state": {"method": "r²SCAN", "program": "our DFT code", "energy_above_hull_meV_per_atom": 39, "magnetic_order": "antiferromagnetic", "kind_of_order_is_decided_in_this_method": false}, "notes_on_the_results": {"notes": ["By Löwdin's projections, Cu's d orbitals hold 9.78 electrons, and dxy + dx²−y² − (dxz + dyz)/2 − dz² is +0.02, with z along the axis of Vzz. These counts move charge from anions to cations, so they compare only between sites with like neighbours, and to about 0.03 electron. A positive imbalance makes Vzz more positive, but uneven p orbitals, which aren't counted, often outweigh it.", "At Ni, a coarser mesh of k-points may change the gradient by up to a quarter, or by 0.04 × 10²¹ V/m² where it is small.", "The remaining notes are on the crystal's structure and ground state.", "The magnetic order is undecided, since the lowest states are too close to rank with confidence. DFT often gives a metal weak moments that the real one lacks, so this one's may not be real."]}, "run_times": {"this_property": ["Our DFT code, r²SCAN single point with electric field gradients, 2 runs (4 atoms, spin-polarised): 30 s (11,664 k-points) and 67 s (27,648 k-points) on 16 vCPUs (AMD EPYC).", "Our DFT code, r²SCAN single point (4 atoms, 5,292 k-points, spin-polarised): 18 s on 16 vCPUs (AMD EPYC).", "Together these used 31 vCPU-minutes."]}}